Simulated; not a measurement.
{"material": "amorphous SiO₂/largely crystalline HfO₂ with an oxide layer of 50% Ga and 50% Sc", "family": "dipole layers between amorphous silica and largely crystalline hafnia", "design": {"dopant": "Ga", "codopant": "Sc", "share": 50}, "added_cations_1e14_per_cm2": {"Ga": 3.63, "Sc": 3.63}, "method": "Learned potentials made this structure. NEP89 quenched the two films, and PET-MAD relaxed them, and then, with every mass set to 25 u, melted the middle of the stack at 5000 K, held it at 3200 K for 4.5 ps, cooled it to 1400 K in 9 ps and then to 100 K, and relaxed it. r²SCAN at 500 eV (PAW, Γ point, dipole correction) then relaxed it for up to 12 steps, towards 0.12 eV/Å. Atoms tagged 0 stayed where the potentials put them, and those tagged 2 moved as one body. The undoped stacks' and crystalline oxides' values were calculated beforehand in the DFT code, with the same PAW files. A threshold shift is the vacuum step of a blank, which is the same stack with a layer of HfO₂, less this stack's.", "check_against_measurements": "This method missed its check: for six elements, differences between mean shifts were 0.32 V off, where 0.25 was allowed and predicting no change gives 0.44. That supports a large change's direction, and not its size. The other quantities are unchecked. No measured shift was compared for Ga. Measured with Sc alone, in other stacks: −0.05 V for a whole film of its oxide, with fixed charge taken out (Adachi et al., ECS Transactions 11(4), 157, 2007).", "limits": "There is no silicon channel, gate metal or fixed charge, and the layer was put at the interface by hand. The potentials have no explicit long-range electrostatics. PET-MAD's energies favour large dipoles more than r²SCAN's do, so it probably exaggerates differences between layers. The slab's free faces can set its gap. The melt's height is fixed by an assumed volume for each oxide, which the added thickness mostly repeats.", "note": "This is one small glass. Its step scatters from glass to glass by 0.6 to 1.2 V, depending on the layer, so only the mean of many is a prediction. A state's shares are as the DFT code divides it among the atoms, and another division would give other shares.", "zero_of_the_shifts": "The blank only adds HfO₂ to HfO₂, which should shift nothing, yet its vacuum step lies 0.26 ± 0.05 V from that of the stack with no layer, for an unknown cause. So the zero of these shifts is unsure by about that much, and those from the blank were mostly more negative than the measured ones. This layer's mean shift is negative from the blank and positive from the stack with no layer, so the calculation doesn't show which way it moves a threshold.", "threshold_shift_of_all_cells_V": {"mean": -0.052, "standard_error": 0.061, "cells": 126, "mean_from_the_stack_with_no_layer": 0.207}, "r2SCAN": {"vacuum_step_hafnia_less_silica_eV": -1.462, "slab_gap_eV": 3.712, "highest_filled_state_shares": {"O": 0.93, "Si": 0.01, "Hf": 0.01, "Ga": 0.02, "Sc": 0.04}, "lowest_empty_state_shares": {"O": 0.33, "Si": 0.03, "Hf": 0.04, "Ga": 0.06, "Sc": 0.53}, "threshold_shift_V": 0.0, "largest_force_left_eV_per_angstrom": 0.102, "dopants": {"Ga": {"effective_coordination_number": 3.92, "oxygen_bond_angstrom": 1.858, "share_of_its_oxygens_on_Si": 0.44, "share_of_its_oxygens_on_Hf": 0.44}, "Sc": {"effective_coordination_number": 4.12, "oxygen_bond_angstrom": 2.031, "share_of_its_oxygens_on_Si": 0.33, "share_of_its_oxygens_on_Hf": 0.56}}, "Si_O_Si_bridges": 40, "oxygens_on_one_Si": 16, "O_O_bonds": 0}, "structure_from_the_learned_potentials": {"cell_angstrom": [10.5, 10.5, 29.0], "elements": "O Si O O O O O O O O O O O Si Si Si O O Si Si O O O O Si Si O Si Si O Si O Si O O O O Si O Si Si O O O Si O O O O O Si O O O O O O O Si O Si O Si O O Si Si Si Si O O O Hf O O Hf Hf O O O O O O O O O O O O Hf O O O Hf O Hf O O O O O O Hf O Hf O O Hf Hf Hf O O Hf O O O Hf Hf O O O O Hf O Hf Hf O Hf O Hf O Hf O O Hf Hf O O O Hf O O O Hf Ga O O O Ga Sc O O Sc O O O O O O Ga Ga Sc O Sc", "tags": "01100111000100001100110111110001100100111000001010010110000111100011001111121122222111212221111211212221112211212222112211212122112221122211121211111111111111111111", "positions_angstrom": [[9.02, 7.674, 6.26], [8.825, 8.778, 12.265], [3.645, 7.742, 10.841], [6.569, 7.898, 8.87], [5.704, 0.952, 7.912], [5.06, 9.636, 11.934], [6.376, 4.265, 12.093], [2.507, 1.528, 10.197], [7.184, 9.766, 6.322], [5.627, 4.313, 5.694], [6.888, 3.154, 7.579], [1.95, 4.036, 10.76], [9.786, 10.264, 6.22], [10.114, 6.482, 6.598], [3.222, 9.884, 6.54], [6.782, 3.162, 5.951], [8.801, 7.509, 13.329], [9.341, 1.392, 18.297], [4.653, 4.762, 6.96], [9.652, 3.538, 6.235], [5.519, 5.974, 10.443], [10.106, 9.704, 12.309], [3.261, 10.345, 8.092], [5.741, 2.747, 9.959], [5.315, 5.524, 11.967], [2.245, 7.816, 9.99], [1.849, 9.397, 9.919], [0.213, 1.88, 19.069], [9.175, 4.836, 8.857], [6.327, 1.685, 5.46], [5.993, 0.391, 6.388], [6.995, 10.2, 10.238], [1.901, 4.844, 16.38], [0.166, 2.249, 6.093], [3.303, 5.57, 6.535], [0.416, 5.093, 12.567], [5.41, 5.811, 7.926], [2.508, 6.942, 6.952], [2.759, 4.464, 15.116], [6.702, 2.888, 11.249], [7.702, 8.892, 9.55], [2.224, 7.022, 8.545], [3.272, 8.268, 6.46], [9.987, 6.098, 8.19], [8.67, 9.215, 6.751], [1.891, 0.118, 5.919], [8.501, 8.163, 10.775], [4.352, 3.371, 7.796], [6.376, 1.512, 12.147], [10.084, 5.055, 5.788], [0.534, 0.724, 6.622], [10.012, 4.701, 10.262], [1.067, 7.062, 6.241], [0.632, 2.109, 12.07], [5.439, 3.308, 14.483], [8.748, 9.251, 8.372], [8.274, 3.358, 5.379], [9.363, 3.619, 7.818], [5.638, 2.512, 8.385], [3.17, 2.466, 12.633], [6.46, 10.404, 11.778], [3.262, 8.403, 13.365], [0.885, 5.235, 11.012], [4.597, 10.316, 5.82], [0.81, 0.624, 8.252], [6.348, 6.304, 9.126], [2.111, 2.539, 11.455], [4.355, 8.212, 12.226], [2.168, 0.381, 9.142], [7.698, 5.417, 9.121], [5.588, 7.064, 12.738], [1.233, 6.797, 10.797], [8.823, 4.401, 16.05], [5.971, 0.339, 14.675], [7.254, 6.115, 19.281], [1.948, 0.675, 23.188], [2.012, 10.13, 19.538], [8.748, 3.978, 18.011], [3.697, 7.074, 23.62], [3.696, 9.881, 23.561], [7.195, 9.883, 23.568], [7.198, 1.824, 23.619], [3.697, 4.632, 23.566], [9.01, 8.472, 18.028], [7.148, 3.594, 19.963], [8.837, 4.892, 14.036], [8.937, 4.678, 21.612], [0.155, 8.788, 20.038], [8.946, 7.399, 21.805], [8.946, 0.677, 23.191], [5.446, 9.926, 21.607], [7.513, 9.633, 12.742], [7.213, 8.816, 19.887], [5.641, 10.224, 19.515], [1.612, 1.411, 18.363], [1.947, 5.926, 23.193], [2.278, 3.803, 17.658], [3.591, 6.088, 19.587], [8.936, 9.927, 21.607], [0.293, 3.35, 19.81], [7.195, 4.634, 23.574], [5.446, 4.678, 21.612], [5.448, 0.676, 23.192], [5.398, 8.84, 18.032], [5.45, 4.921, 19.369], [3.618, 8.764, 19.889], [3.697, 1.822, 23.619], [0.198, 3.262, 22.093], [5.148, 10.118, 16.219], [2.033, 4.89, 19.431], [1.945, 4.674, 21.61], [3.923, 5.122, 12.566], [3.699, 8.512, 22.09], [1.948, 2.147, 21.801], [5.447, 7.399, 21.807], [1.944, 9.922, 21.606], [3.641, 7.584, 18.053], [7.355, 2.375, 18.227], [0.195, 9.881, 23.558], [0.198, 7.074, 23.619], [0.759, 7.308, 14.755], [3.838, 0.757, 19.409], [0.198, 8.511, 22.089], [1.7, 8.714, 18.057], [7.197, 3.267, 22.096], [8.922, 10.066, 19.545], [7.198, 7.075, 23.621], [3.698, 3.263, 22.092], [7.713, 2.718, 16.148], [3.644, 2.236, 18.003], [0.199, 1.822, 23.618], [8.946, 5.928, 23.196], [5.449, 2.149, 21.807], [5.436, 3.362, 18.052], [7.046, 7.511, 17.778], [5.448, 5.927, 23.197], [8.947, 2.151, 21.805], [0.196, 4.632, 23.564], [3.574, 8.673, 16.177], [2.031, 8.782, 14.828], [3.602, 3.539, 19.922], [1.947, 7.396, 21.803], [2.248, 6.205, 17.254], [7.197, 8.516, 22.093], [3.826, 3.725, 13.816], [3.753, 1.04, 16.503], [0.195, 0.694, 20.183], [6.139, 0.725, 17.67], [10.177, 6.237, 13.812], [8.875, 5.023, 19.618], [9.056, 1.894, 13.68], [0.299, 4.708, 16.098], [9.497, 3.403, 12.461], [7.85, 6.181, 16.272], [7.323, 0.879, 19.79], [8.263, 2.907, 11.004], [6.595, 8.373, 15.84], [5.284, 6.325, 17.768], [1.14, 10.465, 14.478], [0.176, 7.718, 18.507], [10.481, 0.721, 13.292], [6.833, 2.026, 14.411], [0.224, 6.013, 19.196], [7.136, 7.116, 14.549]]}, "structure_after_r2SCAN": {"cell_angstrom": [10.5, 10.5, 29.0], "elements": "O Si O O O O O O O O O O O Si Si Si O O Si Si O O O O Si Si O Si Si O Si O Si O O O O Si O Si Si O O O Si O O O O O Si O O O O O O O Si O Si O Si O O Si Si Si Si O O O Hf O O Hf Hf O O O O O O O O O O O O Hf O O O Hf O Hf O O O O O O Hf O Hf O O Hf Hf Hf O O Hf O O O Hf Hf O O O O Hf O Hf Hf O Hf O Hf O Hf O O Hf Hf O O O Hf O O O Hf Ga O O O Ga Sc O O Sc O O O O O O Ga Ga Sc O Sc", "tags": "01100111000100001100110111110001100100111000001010010110000111100011001111121122222111212221111211212221112211212222112211212122112221122211121211111111111111111111", "positions_angstrom": [[9.02, 7.674, 6.26], [8.76, 8.785, 12.296], [3.554, 7.645, 10.869], [6.569, 7.898, 8.87], [5.704, 0.952, 7.912], [5.016, 9.531, 11.827], [6.268, 4.239, 12.096], [2.481, 1.539, 10.173], [7.184, 9.766, 6.322], [5.627, 4.313, 5.694], [6.888, 3.154, 7.579], [1.869, 4.007, 10.762], [9.786, 10.264, 6.22], [10.114, 6.482, 6.598], [3.222, 9.884, 6.54], [6.782, 3.162, 5.951], [8.684, 7.483, 13.314], [9.095, 0.897, 18.093], [4.653, 4.762, 6.96], [9.652, 3.538, 6.235], [5.497, 5.96, 10.424], [10.054, 9.689, 12.401], [3.261, 10.345, 8.092], [5.681, 2.747, 9.956], [5.198, 5.484, 11.917], [2.185, 7.797, 9.99], [1.844, 9.391, 9.921], [-0.039, 1.387, 18.867], [9.175, 4.836, 8.857], [6.327, 1.685, 5.46], [5.993, 0.391, 6.388], [6.956, 10.206, 10.182], [1.662, 4.45, 16.24], [0.166, 2.249, 6.093], [3.303, 5.57, 6.535], [0.346, 5.066, 12.576], [5.41, 5.811, 7.926], [2.508, 6.942, 6.952], [2.591, 4.29, 14.99], [6.606, 2.862, 11.265], [7.694, 8.896, 9.54], [2.224, 7.022, 8.545], [3.272, 8.268, 6.46], [9.987, 6.098, 8.19], [8.67, 9.215, 6.751], [1.891, 0.118, 5.919], [8.471, 8.188, 10.789], [4.352, 3.371, 7.796], [6.242, 1.455, 12.101], [10.084, 5.055, 5.788], [0.534, 0.724, 6.622], [9.952, 4.668, 10.281], [1.067, 7.062, 6.241], [0.548, 2.058, 12.046], [5.318, 3.152, 14.413], [8.748, 9.251, 8.372], [8.274, 3.358, 5.379], [9.363, 3.619, 7.818], [5.638, 2.512, 8.385], [3.094, 2.365, 12.586], [6.382, 10.352, 11.705], [3.163, 8.44, 13.358], [0.826, 5.218, 11.026], [4.597, 10.316, 5.82], [0.81, 0.624, 8.252], [6.348, 6.304, 9.126], [2.023, 2.5, 11.431], [4.259, 8.164, 12.235], [2.168, 0.381, 9.142], [7.698, 5.417, 9.121], [5.454, 6.982, 12.738], [1.137, 6.779, 10.767], [8.611, 3.924, 15.837], [5.693, 0.002, 14.503], [6.987, 5.614, 19.14], [1.693, 0.153, 22.985], [1.758, 9.646, 19.341], [8.554, 3.525, 17.789], [3.442, 6.552, 23.417], [3.442, 9.359, 23.358], [6.941, 9.361, 23.365], [6.944, 1.302, 23.416], [3.443, 4.109, 23.363], [8.779, 7.958, 17.86], [6.921, 3.097, 19.759], [8.632, 4.911, 13.94], [8.683, 4.156, 21.409], [-0.071, 8.287, 19.834], [8.692, 6.877, 21.602], [8.692, 0.155, 22.988], [5.191, 9.404, 21.404], [7.477, 9.706, 12.696], [6.98, 8.319, 19.693], [5.423, 9.762, 19.339], [1.366, 0.928, 18.174], [1.693, 5.404, 22.99], [2.035, 3.326, 17.432], [3.368, 5.577, 19.441], [8.682, 9.404, 21.404], [0.043, 2.848, 19.614], [6.941, 4.112, 23.371], [5.192, 4.156, 21.408], [5.194, 0.154, 22.989], [5.171, 8.352, 17.901], [5.194, 4.418, 19.18], [3.321, 8.248, 19.699], [3.442, 1.3, 23.415], [-0.056, 2.74, 21.89], [5.003, 9.632, 16.048], [1.788, 4.411, 19.24], [1.69, 4.151, 21.407], [3.805, 5.043, 12.49], [3.445, 7.989, 21.887], [1.694, 1.625, 21.598], [5.193, 6.877, 21.604], [1.69, 9.4, 21.402], [3.423, 7.112, 17.908], [7.131, 1.902, 18.042], [-0.06, 9.359, 23.355], [-0.056, 6.552, 23.415], [0.631, 7.212, 14.758], [3.604, 0.245, 19.198], [-0.057, 7.989, 21.886], [1.435, 8.308, 17.808], [6.943, 2.745, 21.892], [8.689, 9.566, 19.345], [6.944, 6.553, 23.418], [3.444, 2.74, 21.889], [7.454, 2.271, 16.008], [3.383, 1.74, 17.805], [-0.056, 1.3, 23.414], [8.691, 5.406, 22.993], [5.195, 1.627, 21.604], [5.184, 2.85, 17.872], [6.804, 7.026, 17.658], [5.194, 5.405, 22.993], [8.693, 1.628, 21.601], [-0.058, 4.11, 23.361], [3.413, 8.21, 16.081], [1.878, 8.698, 14.836], [3.331, 3.019, 19.715], [1.693, 6.874, 21.6], [1.932, 5.744, 17.231], [6.942, 7.994, 21.89], [3.732, 3.636, 13.731], [3.538, 0.505, 16.336], [-0.06, 0.205, 19.988], [5.973, 0.219, 17.485], [10.042, 6.188, 13.795], [8.636, 4.549, 19.428], [9.044, 1.986, 13.783], [0.082, 4.319, 15.878], [9.433, 3.389, 12.43], [7.621, 5.688, 16.201], [7.098, 0.392, 19.627], [8.166, 2.853, 11.038], [6.444, 7.934, 15.712], [5.031, 5.835, 17.603], [1.019, 10.431, 14.578], [-0.03, 7.224, 18.29], [10.426, 0.727, 13.368], [6.546, 1.705, 14.309], [-0.031, 5.54, 19.054], [7.09, 6.67, 14.445]]}, "run_times": ["melt and quench of 2 cells with the learned potential PET-MAD, 64 runs (164 atoms): 2,582 to 6,351 s each on 4 vCPUs (AMD EPYC, Intel Xeon).", "r²SCAN relaxation, 127 runs (164 atoms): 113 to 1,102 s each on 16 vCPUs (AMD EPYC, Intel Xeon).", "HSE06 single point, 4 runs (164 atoms): 692 to 893 s each on 16 vCPUs (AMD EPYC, Intel Xeon)."]}